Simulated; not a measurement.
{"formula": "BaY2PdO5", "space_group": "P4/mbm", "property": "electronic permittivity and Born charges", "method": {"name": "HSE06 perturbation theory, with the ions held, on the structure from r²SCAN", "program": "dft", "known_error": "In our tests of HSE06 on 19 crystals without moments, the electronic permittivity was typically 2% from the measured one, and at worst 35% too low."}, "notes": ["The indices and the reflectance, at normal incidence, hold well below the gap and above the vibrations, and the polarisability is by Clausius and Mossotti's relation. A single permittivity is a mean over directions, and the single index and the reflectance follow from the mean electronic permittivity. The principal indices are listed lowest first, and the birefringence is their spread.", "Tensors have x along a and y in the plane of a and b, and a Born tensor is that of the atom at its site's listed position, with a row for each direction of the field. An element's sites are numbered in the structure's order.", "The structure's stability wasn't tested in HSE06.", "The remaining notes are on the crystal's structure and ground state.", "In our tests on compounds of Rh, Ir, Pd, Pt or Au with oxygen or a halogen, the gap in r²SCAN was typically 30 to 50% narrower than HSE06's, which may itself be too wide."], "values": {"electronic_permittivity": 4.63, "refractive_index": 2.15, "principal_refractive_indices": [2.117, 2.117, 2.221], "birefringence": 0.104, "reflectance_below_the_gap": 0.134, "electronic_polarisability_Å3_per_formula_unit": 16.3, "electronic_permittivity_tensor": [[4.48, 0, 0], [0, 4.48, 0], [0, 0, 4.93]], "born_charges_e": [{"site": "Ba", "mean": 2.83, "tensor": [[2.87, -0.07, 0], [0.07, 2.87, 0], [0, 0, 2.75]]}, {"site": "Y", "mean": 4.06, "tensor": [[4.08, 0.43, 0], [0.43, 4.08, 0], [0, 0, 4.04]]}, {"site": "Pd", "mean": 1.19, "tensor": [[0.44, -0.97, 0], [-0.97, 0.44, 0], [0, 0, 2.7]]}, {"site": "O1", "mean": -2.63, "tensor": [[-2.83, 0.29, 0], [-0.29, -2.83, 0], [0, 0, -2.22]]}, {"site": "O2", "mean": -2.38, "tensor": [[-2.16, -0.31, 0.42], [-0.31, -2.16, 0.42], [0.62, 0.62, -2.83]]}]}, "structure": {"cell": {"a": 6.525, "c": 5.86}, "sites": [["Ba", "2a", 0, 0, 0], ["Y", "4h", 0.1736, 0.6736, 0.5], ["Pd", "2d", 0, 0.5, 0], ["O", "2b", 0, 0, 0.5], ["O", "8k", 0.3593, 0.8593, 0.2587]], "relaxed_in": "r²SCAN", "starting_structure": "a measured one from the Crystallography Open Database"}, "ground_state": {"method": "r²SCAN", "program": "dft", "energy_above_hull_meV_per_atom": 5, "magnetic_order": "none"}, "run_times": {"this_property": ["HSE06 single point (18 atoms, 3×3×3 k-mesh): 14 s on 16 vCPUs (AMD EPYC).", "HSE06 DFPT permittivity and Born charges with their ground state (18 atoms, 3×3×3 k-mesh): 2.9 min on 16 vCPUs (AMD EPYC).", "Together these used 51 vCPU-minutes."]}}